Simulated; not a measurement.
{"formula": "GeVTe3", "space_group": "P-1", "property": "surface energy and work function", "of": {"face": "(1 0 1)", "termination": "Te, with Ge at 0.86 Å beneath it as cut"}, "method": {"name": "r²SCAN+rVV10 on a slab", "program": "dft", "known_error": "In our r²SCAN tests on four faces of Fe and Ni, work functions were 0.25 to 1.0 eV too low, and Fe's mean surface energy matched measurement; other magnets' are untested."}, "notes": ["The slab was started in the crystal's magnetic order, and no other was tried at the face.", "The surface stress is rough: in our test on one face of a metal, it went from 0.8 to 1.9 N/m with the mesh and the thickness.", "Layers, chains or molecules can stay where the learned potential left them, with forces under the limit, so the outer atoms' moves are unsure.", "The moments are sizes, for each element's outermost atoms, however deep those lie. Each is within a sphere whose radius is about 0.4 of its atom's shortest bond, so a change in that bond at the face changes the value by that alone.", "The cut parts a slightly buckled plane of atoms, and a face that ends in the whole plane can have very different values.", "The cut breaks 2.8 Ge–Te (2.60 Å), 2.8 V–Te (2.84 Å) and 1.4 Ge–Ge (2.39 Å) bonds per nm², for the two new faces together.", "The slab is bare and stoichiometric. A learned potential (PET-OMat) chose its cut and starting positions, from which r²SCAN+rVV10 relaxed it. A reconstruction may have been missed, and no other thickness was tried.", "The values leave out spin–orbit coupling.", "The remaining notes are on the crystal's structure and ground state.", "r²SCAN+rVV10 can give a metal moments that are too large, or that the real one lacks, and can choose the wrong order."], "caution": "Some of these results are doubtful; see the notes after them.", "values": {"surface_energy_J_per_m2": 0.4, "work_function_eV": 4.97, "tensile_surface_stress_averaged_over_directions_N_per_m": 0.4, "outer_atoms_move_out_from_slab_middle_A": {"Te": -0.11}, "moment_within_spheres_of_topmost_atoms_μB": {"V": 1.65}, "their_moment_within_spheres_in_the_crystal_μB": {"V": 1.99}}, "structure": {"cell": {"a": 6.874, "b": 6.901, "c": 7.894, "alpha": 116.16, "beta": 90.18, "gamma": 119.18}, "sites": [["Ge", "2i", 0.0592, 0.1176, 0.1755], ["V", "2i", 0.3403, 0.6597, 0.0033], ["Te", "2i", 0.0807, 0.5321, 0.2529], ["Te", "2i", 0.2745, 0.189, 0.7381], ["Te", "2i", 0.4509, 0.1668, 0.2498]], "relaxed_in": "r²SCAN+rVV10", "starting_structure": "a calculated one from the Alexandria database", "slab": {"atoms": 60, "thickness_A": 11.7, "surface_cell": {"a": 6.9, "b": 20.97, "gamma": 90.7}}}, "ground_state": {"method": "r²SCAN+rVV10", "program": "dft", "energy_above_hull_meV_per_atom": 44, "magnetic_order": "antiferromagnetic", "kind_of_order_is_decided_in_this_method": false}, "notes_on_the_results": {"notes": ["Relaxing forms new Ge–Te bonds of 2.66 Å in place of severed ones.", "It moves Ge atoms by up to 1.4 Å, so the values are of a face that has rearranged, and may no longer end as it was cut.", "The remaining notes are on the crystal's structure and ground state.", "The magnetic order is undecided, since the lowest states are too close to rank with confidence.", "The ground state's bands, in r²SCAN+rVV10, touch or overlap only slightly, and that functional can close a real gap.", "Spin–orbit coupling takes the ground state's density of states at the Fermi level from 0.09 to 0.23 per eV per atom."]}, "run_times": {"this_property": ["The learned potential PET-OMat, first guess at the structure, which DFT may not use (20 atoms): 8 s on 4 vCPUs (Intel Xeon).", "The learned potential PET-OMat, screening and relaxations of candidate slabs, 3 runs (at most 96 atoms): from 62 s (1 face) to 3.8 min (15 faces) on 16 vCPUs, summing to 6.3 min.", "r²SCAN+rVV10 relaxation in a fixed cell, 3 runs (spin-polarised, cell with vacuum): from 2.6 min (60 atoms, 9 k-points, 6 steps) to 6.2 min (40 atoms, 18 k-points, 8 steps) on 16 vCPUs, summing to 13 min.", "r²SCAN+rVV10 single point, 6 runs (spin-polarised): from 84 s (20 atoms, 408 k-points) to 3.6 min (20 atoms, 400 k-points) on 16 vCPUs, summing to 14 min.", "r²SCAN+rVV10 single point with band energies (40 atoms, 40 k-points, bands at 17 k-points, spin-polarised, cell with vacuum): 2.3 min on 16 vCPUs (AMD EPYC).", "Together these used 9.6 vCPU-hours.", "These runs were for 3 cuts of its faces together."]}}